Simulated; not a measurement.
{"formula": "CrS2", "space_group": "P6_3/mmc", "property": "Bader charges", "method": {"name": "r²SCAN+rVV10, with Bader's analysis of the density", "program": "our DFT code", "known_error": "In our tests on over 100 crystals, our DFT code's and VASP's mean charges of an element differed by 0.01 e in the median, and by about 0.3 e at most, in perchlorates, where our DFT code's match a calculation with all the electrons."}, "notes": ["A Bader charge is not an oxidation state: in a salt it's usually smaller, and in an alloy it also counts how the atoms share the space.", "Our own script averages the atoms' charges, and gives any maximum of the density on a bond between two like atoms of a non-metal or metalloid to those atoms.", "The remaining notes are on the crystal's structure and ground state.", "Without a U, the gap in r²SCAN+rVV10 of a compound with moments on an open d shell can be several times too narrow.", "r²SCAN+rVV10 can choose the wrong magnetic order, or give one to a crystal that really has none."], "caution": "The crystal's structure or ground state is in some doubt; see the notes after the results.", "values": {"mean_charges_e": {"Cr": 1.28, "S": -0.64}, "mean_basin_volumes_Å3": {"Cr": 8.8, "S": 21.0}}, "structure": {"cell": {"a": 3.108, "c": 12.151}, "sites": [["Cr", "2c", "1/3", "2/3", 0.25], ["S", "4f", "1/3", "2/3", 0.6304]], "relaxed_in": "r²SCAN+rVV10", "starting_structure": "a guess, made by putting other elements into a known structure and scaling its cell"}, "ground_state": {"method": "r²SCAN+rVV10", "program": "our DFT code", "energy_above_hull_meV_per_atom": 177, "magnetic_order": "antiferromagnetic"}, "notes_on_the_results": {"notes": ["The remaining notes are on the crystal's structure and ground state.", "Another structure of this formula, one from the Materials Project in space group P-3m1, lies 56 meV per atom below the crystal.", "A non-collinear magnetic order, of which none was calculated, is likely to be lower.", "In its magnetic order, a distortion strains the crystal by up to 0.4%, which is averaged out in the structure that is given."]}, "run_times": {"this_property": ["Our DFT code, r²SCAN+rVV10 single point with Bader charges (24 atoms, 108 k-points, spin-polarised): 65 s on 16 vCPUs (Intel Xeon)."]}}